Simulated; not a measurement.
{"formula": "Cd2MnBr6", "space_group": "P-31m", "property": "one free layer's structure and bands, and the energy to peel it off the crystal", "method": {"name": "r²SCAN+U+rVV10 (U = 1.7 eV on Mn), with HSE06 for the gap that is marked so", "program": "dft", "known_error": "Layers with moments or a Hubbard U are all but untested against measurement, and in our tests of r²SCAN+rVV10 on others its exfoliation energies lay within the wide scatter of measurements for three crystals and 35% under the one measurement for a fourth, the gaps of 11 monolayers were on average a fifth narrower than tunnelling spectra give on a substrate (which itself narrows them), and the ionisation energies of three dichalcogenides were within 0.15 eV of the usual values on a substrate, so that with the narrow gaps their affinities came out 0.4 to 0.6 eV too large, while wide-gap BN's ionisation energy was 1.5 eV too small. Those tests were all without HSE06."}, "notes": ["The gap is called direct or indirect in the zone of the layer's magnetic cell.", "X lies along the layer's a, and Y along its b.", "The layer's gap and levels depend on the Hubbard U, and on the program: in our tests on three such layers, two programs' gaps differed by 0.03 to 0.5 eV.", "The layer's values leave out spin–orbit coupling.", "The free layer keeps the order of spins that it has within the crystal, and no other was tried.", "The shortest contact between the crystal's layers is Br–Br.", "The layer was relaxed with about 14 Å of vacuum between its images, keeping its symmetry, and wasn't tested for distortions or unstable vibrations. Its cell is converged to about 0.3% by its stress, with any steps made between relaxations in fixed cells.", "The space group and the ground state are the bulk crystal's, as are the sizes of the errors in the later notes, though their warnings about the method hold for the layer too.", "The remaining notes are on the crystal's structure and ground state.", "In our tests on five chlorides and bromides, the gap in r²SCAN with a U was up to 1.5 eV too narrow.", "r²SCAN+U+rVV10 can choose the wrong magnetic order, or give one to a crystal that really has none."], "caution": "Some of these results are doubtful; see the notes after them.", "structure": {"free_layer": {"layer_group_in_its_standard_setting": "p-31m", "cell": {"a": 6.827, "b": 11.825, "gamma": 90.0}, "columns": ["element", "x", "y", "height_Å", "moment_within_its_sphere_μB"], "atoms": [["Cd", 0.0, 0.3333, 0.0, 0.0], ["Cd", 0.0, 0.6666, 0.0, 0.0], ["Cd", 0.5, 0.1666, 0.0, 0.0], ["Cd", 0.5, 0.8334, 0.0, 0.0], ["Mn", 0.0, 0.0, 0.0, -4.57], ["Mn", 0.5, 0.5, 0.0, 4.57], ["Br", 0.1751, 0.5, -1.554, 0.02], ["Br", 0.6751, 0.0, -1.554, -0.02], ["Br", 0.1624, 0.1624, -1.553, -0.02], ["Br", 0.1624, 0.8376, -1.553, -0.02], ["Br", 0.6624, 0.3376, -1.553, 0.02], ["Br", 0.6624, 0.6624, -1.553, 0.02], ["Br", 0.3376, 0.3376, 1.553, 0.02], ["Br", 0.3376, 0.6624, 1.553, 0.02], ["Br", 0.8376, 0.1624, 1.553, -0.02], ["Br", 0.8376, 0.8376, 1.553, -0.02], ["Br", 0.3249, 0.0, 1.554, -0.02], ["Br", 0.8249, 0.5, 1.554, 0.02]], "relaxed_in": "r²SCAN+U+rVV10 (U = 1.7 eV on Mn)"}, "bulk_crystal": {"cell": {"a": 6.827, "c": 6.275}, "sites": [["Cd", "2c", "1/3", "2/3", 0], ["Mn", "1a", 0, 0, 0], ["Br", "6k", 0.3251, 0, 0.2471]], "relaxed_in": "r²SCAN+U+rVV10 (U = 1.7 eV on Mn)", "starting_structure": "a calculated one, made by putting other elements into a structure from the Materials Project or the Crystallography Open Database and relaxing it with the learned potential PET-OMat"}}, "values": {"exfoliation_energy_meV_per_Å2": 12.4, "exfoliation_energy_meV_per_atom": 56, "layer_band_gap_eV": 3.68, "layer_gap_is_direct": null, "layer_least_direct_gap_eV": 3.69, "layer_least_direct_gap_at": "Γ", "layer_band_gap_hse06_eV": 4.3, "layer_ionisation_energy_eV": 7.21, "layer_electron_affinity_eV": 3.53, "layer_magnetic_order": "antiferromagnetic", "layer_thickness_between_outermost_nuclei_Å": 3.11, "layer_strain_when_freed_percent": 0.0, "layer_spacing_in_the_crystal_Å": 6.27, "shortest_contact_between_layers_Å": 3.87}, "ground_state": {"method": "r²SCAN+U+rVV10", "program": "dft", "energy_above_hull_meV_per_atom": 3, "magnetic_order": "antiferromagnetic"}, "notes_on_the_results": {"notes": ["The layer's gap comes out indirect, with its valence top at a point 0.6 of the way from Γ to X and its conduction bottom at Γ, but by under 0.1 eV, too little for the method to settle.", "In HSE06, by the DFT code, at the same positions and without spin–orbit coupling, the layer's gap is 4.30 eV. The crystal's gap in HSE06 is 3.85 eV.", "The cell given is the layer's magnetic one, with 2 times the area of its chemical cell."]}, "run_times": {"this_property": ["r²SCAN+U+rVV10 single point, 9 runs (18 atoms, spin-polarised): from 9 s to 26 s (both of those: 40 k-points) on 16 vCPUs, summing to 2.4 min.", "r²SCAN+U+rVV10 relaxation in a fixed cell, 3 runs (18 atoms, 8 k-points, spin-polarised, cell with vacuum): from 14 s (3 steps) to 24 s (4 steps) on 16 vCPUs, summing to 56 s.", "r²SCAN+U+rVV10 single point with band energies, 2 runs (18 atoms, 8 k-points, spin-polarised, cell with vacuum): 1.8 min (bands at 32 k-points) and 2.0 min (bands at 28 k-points) on 16 vCPUs (Intel Xeon).", "HSE06 single point with band energies (18 atoms, 4 k-points, bands at 7 k-points, spin-polarised, cell with vacuum): 2.5 min on 32 vCPUs (Intel Xeon).", "HSE06 single point with band energies (18 atoms, 12 k-points, bands at 4 k-points, spin-polarised): 1.9 min on 16 vCPUs (Intel Xeon).", "Together these used 3.7 vCPU-hours."]}}